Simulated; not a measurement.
{"molecule": "BMe(OEt)", "what": "The cross section and rate for the ionisation of ethoxo(methyl)boron by electrons, with its polarisability, in the gas", "formula": "C3H8BO", "ligands": {"Me": "methyl", "OEt": "ethoxo"}, "about": "Each species is calculated as one molecule in vacuum, in its lowest form found. Molecules are chosen to fill series, and some have never been made.", "series": ["The ions of MMe(OEt), in the gas", "The ions of B(OEt)X, in the gas", "The ions of BMeX, in the gas", "The ions of BMeₙ(OEt), in the gas", "The ions of BMe₂₋ₙ(OEt)ₙ, in the gas"], "method": {"structure": "The lowest form found of the neutral, a doublet, from starts that the learned potential OrbMol-v2 proposed. It was relaxed in ωB97X-D3(BJ), in PySCF.", "cross_section": "The binary-encounter-Bethe (BEB) model of Kim and Rudd (Phys. Rev. A 50, 3954), a formula with no fitted constant, on the binding and kinetic energies of Hartree–Fock orbitals from PySCF 2.15.1. Those are in def2-TZVP. The level with the largest share (100%) of the orbital that ωB97X-D3(BJ)'s ion lacks is moved to ωB97M-V's vertical ionisation energy, as is any that lies above that, and the others keep Hartree–Fock's energies, which are often too deep. The rates depend strongly on those levels, so they're rougher than the peak. It's the total over all the ions that a collision gives, but leaves out excitation followed by autoionisation. Orbitals of like energies are listed together.", "on_G₀W₀'s_levels": "The same sum, on ωB97X-D3(BJ)'s orbitals in that basis, with their binding energies from PySCF's G₀W₀ (density-fitted, by analytic continuation), and with no level moved. Each estimates a band of the photoelectron spectrum, without spin–orbit coupling, though beyond about 20 eV a real band often breaks up into satellites. Levels that DFT puts deeper than 40 eV only keep DFT's energies, and are marked so. A level's make-up is Löwdin's, in the free atoms' orbitals. Each spin has levels of its own, which only roughly stand for the ion's multiplets.", "dipole_and_polarisability": "ωB97M-V without its VV10 term, in PySCF, with all electrons in x2c-TZVPPall and diffuse functions. The polarisability is the electronic part alone, from the dipole in small static fields."}, "checks_against_measurements": ["On 13 measured peak cross sections of main-group molecules (etchants, CO2 and halides of Si, Ga, Ge and Sn), BEB on Hartree–Fock's levels is off by a mean of 1.54 Å² (20.6%), and it misses the limits that were set beforehand (20% in values, 50% in their differences, and 85% of those with the right sign). Its mean signed error is -9.8%, and its largest is 3.71 Å². Its differences between related molecules are 38% off, and 10 of the 11 that are clearly not zero have the right sign. On those 13, BEB on G₀W₀'s levels is off by 22.7%, and misses the limits too. On 7 more (alcohols, oxides of nitrogen and C2H2), which are too few to judge, the two are off by 12.5% and 20.6%, or 16.1% and 19.5% with a rough value for SiMe4.", "The rates, and the cross sections away from the peak, aren't checked.", "On 240 measured photoelectron bands up to 20 eV, of 50 small closed-shell molecules with no metal (matched in order), G₀W₀ is off by a mean of 0.24 eV (1.6%) and at most 1.0 eV, which passes the limit of 3% that was set beforehand. On 58 measured first bands of closed shells, many with heavy atoms, G₀W₀ is off by a mean of 0.15 eV (1.3%) and at most 0.5 eV, which passes the limit of 3% that was set beforehand. Radicals' aren't checked.", "On 16 measured polarisabilities (of hydrides, halides, three metallocenes and OsO4), ωB97M-V is off by a mean of 0.31 Å³ (3.6%), which passes the limit of 6% that was set beforehand, as do its trends. It had no case like this one, so this counts as unchecked."], "vertical_ionisation_energy_eV": {"ωB97M-V": 7.13, "PBE0-D3(BJ)": 7.36, "r²SCAN-D4": 7.38, "B2GP-PLYP-D3(BJ)": 7.23, "CCSD(T)": 7.24}, "Hartree–Fock_orbitals_[binding_eV,kinetic_eV,electrons]": [[8.4, 30.0, 1, "moved to the ionisation energy"], [12.8, 47.6, 2], [13.1, 40.8, 1], [13.4, 36.1, 2], [13.9, 35.4, 1], [14.7, 28.2, 3], [14.8, 26.9, 2], [15.0, 31.6, 1], [15.2, 37.9, 1], [15.7, 32.7, 1], [16.4, 41.4, 2], [17.8, 34.5, 2], [19.4, 44.3, 2], [23.3, 40.0, 2], [25.6, 33.9, 2], [27.9, 39.4, 2], [37.5, 70.7, 2], [207.3, 296.7, 2], [305.8, 435.9, 6], [559.7, 794.3, 2]], "BEB_cross_section_Å²": {"8 eV": 0.134, "10 eV": 0.444, "12 eV": 0.706, "15 eV": 1.36, "20 eV": 3.73, "30 eV": 7.47, "50 eV": 10.7, "70 eV": 11.5, "100 eV": 11.3, "200 eV": 9.09, "500 eV": 5.38, "1000 eV": 3.27}, "its_peak": {"eV": 78, "Å²": 11.6}, "BEB_rate_coefficient_for_Maxwellian_electrons_m³_per_s": {"kT = 2 eV": {"value": 4.9e-16, "with_the_methods'_highest_and_lowest_ionisation_energies": [4.2e-16, 4.9e-16]}, "kT = 3 eV": {"value": 2.7e-15, "with_the_methods'_highest_and_lowest_ionisation_energies": [2.5e-15, 2.7e-15]}, "kT = 5 eV": {"value": 1.5e-14, "with_the_methods'_highest_and_lowest_ionisation_energies": [1.4e-14, 1.5e-14]}, "kT = 10 eV": {"value": 7.6e-14, "with_the_methods'_highest_and_lowest_ionisation_energies": [7.4e-14, 7.6e-14]}}, "on_G₀W₀'s_levels": {"G₀W₀_levels_[binding_eV,kinetic_eV,electrons,make-up]": [[7.5, 30.5, 1, "49% B 2p, 23% B 2s"], [11.8, 50.2, 2, "50% O 2p, 28% C 2p"], [12.3, 44.8, 1, "34% O 2p, 31% H 1s"], [12.5, 41.0, 1, "35% H 1s, 34% C 2p"], [12.8, 36.9, 1, "57% C 2p"], [13.1, 36.8, 1, "54% C 2p, 21% H 1s"], [13.9, 32.3, 2, "52% C 2p, 30% H 1s"], [14.1, 31.6, 1, "53% C 2p, 29% H 1s"], [14.2, 27.4, 3, "57% C 2p, 35% H 1s"], [14.3, 35.0, 1, "45% C 2p, 27% H 1s"], [14.6, 31.8, 1, "48% C 2p, 25% H 1s"], [15.2, 39.9, 2, "48% C 2p, 32% O 2p"], [16.6, 32.9, 2, "50% C 2p, 22% O 2p"], [17.8, 43.3, 2, "37% O 2p, 34% C 2p"], [21.1, 41.6, 2, "33% C 2s, 29% H 1s"], [22.7, 34.8, 2, "49% C 2s, 32% H 1s"], [24.7, 41.0, 2, "52% C 2s, 24% H 1s"], [31.9, 71.2, 2, "64% O 2s"], [186.9, 296.2, 2, "99% B 1s", "DFT's"], [279.9, 435.5, 6, "99% C 1s", "DFT's"], [523.6, 793.8, 2, "100% O 1s", "DFT's"]], "BEB_cross_section_Å²": {"8 eV": 0.0681, "10 eV": 0.346, "12 eV": 0.601, "15 eV": 1.6, "20 eV": 4.35, "30 eV": 8.48, "50 eV": 11.9, "70 eV": 12.7, "100 eV": 12.4, "200 eV": 9.88, "500 eV": 5.82, "1000 eV": 3.53}, "its_peak": {"eV": 76, "Å²": 12.7}, "BEB_rate_coefficient_for_Maxwellian_electrons_m³_per_s": {"kT = 2 eV": 4.3e-16, "kT = 3 eV": 2.8e-15, "kT = 5 eV": 1.6e-14, "kT = 10 eV": 8.5e-14}, "agreement": "Its first level, at 7.49 eV, is 5% above ωB97M-V's vertical ionisation energy. Its peak is 10% above that on Hartree–Fock's levels, and its rate at kT = 3 eV is 1% above theirs."}, "in_ωB97M-V": {"dipole_moment_D": 1.18, "mean_polarisability_Å³": 9.65}, "atoms_in_ωB97X-D3(BJ)_Å": "B 0.000 0.000 0.000; C -0.972 0.795 -0.941; H -0.402 1.384 -1.678; H -1.636 1.473 -0.377; H -1.593 0.094 -1.523; C 0.096 -1.772 2.862; C 0.867 -0.657 2.182; O -0.006 0.103 1.332; H 0.753 -2.320 3.556; H -0.753 -1.366 3.433; H -0.294 -2.484 2.118; H 1.701 -1.057 1.583; H 1.277 0.049 2.922", "run_times": ["ωB97X-D3(BJ) relaxations of a neutral species, with its vibrations, and its single points in four functionals and with spin–orbit coupling, and its ions at that structure, its Hartree–Fock orbitals and its dipole in small fields, in PySCF (13 atoms): 596 s on 4 vCPUs (AMD EPYC).", "ωB97X-D3(BJ) single points of a neutral and its cation, with the neutral's Hartree–Fock orbitals and G0W0 levels, in PySCF (13 atoms): 49 s on 4 vCPUs (AMD EPYC)."]}